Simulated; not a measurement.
{"material": "amorphous SiO₂/largely crystalline HfO₂ with an oxide layer of 75% Ge and 25% Pm", "family": "dipole layers between amorphous silica and largely crystalline hafnia", "design": {"dopant": "Ge", "codopant": "Pm", "share": 25}, "added_cations_1e14_per_cm2": {"Ge": 5.44, "Pm": 1.81}, "method": "Learned potentials made this structure. NEP89 quenched the two films, and PET-MAD relaxed them, and then, with every mass set to 25 u, melted the middle of the stack at 5000 K, held it at 3200 K for 4.5 ps, cooled it to 1400 K in 9 ps and then to 100 K, and relaxed it. r²SCAN in our DFT code at 500 eV (PAW, Γ point, dipole correction) then relaxed it for up to 12 steps, towards 0.12 eV/Å. Atoms tagged 0 stayed where the potentials put them, and those tagged 2 moved as one body. The undoped stacks' and crystalline oxides' values were calculated beforehand in our DFT code, with the same PAW files. A threshold shift is the vacuum step of a blank, which is the same stack with a layer of HfO₂, less this stack's. The learned potential is poor for open 4f shells, so it melted La in place of Pm, and only the DFT relaxation tells the two apart. There Pm is trivalent, with its 4f electrons held in the core, so their levels are left out of the gap.", "check_against_measurements": "This method missed its check: for six elements, differences between mean shifts were 0.32 V off, where 0.25 was allowed and predicting no change gives 0.44. That supports a large change's direction, and not its size. The other quantities are unchecked. No measured shift was compared for Ge. No measured shift was compared for Pm.", "limits": "There is no silicon channel, gate metal or fixed charge, and the layer was put at the interface by hand. The potentials have no explicit long-range electrostatics. PET-MAD's energies favour large dipoles more than r²SCAN's do, so it probably exaggerates differences between layers. The slab's free faces can set its gap. The melt's height is fixed by an assumed volume for each oxide, which the added thickness mostly repeats.", "note": "This is one small glass. Its step scatters from glass to glass by 0.6 to 1.2 V, depending on the layer, so only the mean of many is a prediction. A state's shares are as our DFT code divides it among the atoms, and another division would give other shares.", "caution": "Some of these results are doubtful; see the notes after them.", "zero_of_the_shifts": "The blank only adds HfO₂ to HfO₂, which should shift nothing, yet its vacuum step lies 0.26 ± 0.05 V from that of the stack with no layer, for an unknown cause. So the zero of these shifts is unsure by about that much, and those from the blank were mostly more negative than the measured ones. This layer's mean shift is negative from the blank and positive from the stack with no layer, so the calculation doesn't show which way it moves a threshold.", "threshold_shift_of_all_cells_V": {"mean": -0.128, "standard_error": 0.075, "cells": 126, "mean_from_the_stack_with_no_layer": 0.147}, "r2SCAN": {"vacuum_step_hafnia_less_silica_eV": -1.484, "slab_gap_eV": 4.158, "highest_filled_state_shares": {"O": 0.94, "Si": 0.0, "Hf": 0.05, "Pm": 0.0, "Ge": 0.0}, "lowest_empty_state_shares": {"O": 0.56, "Si": 0.02, "Hf": 0.18, "Pm": 0.01, "Ge": 0.22}, "threshold_shift_V": -0.124, "largest_force_left_eV_per_angstrom": 0.063, "dopants": {"Ge": {"effective_coordination_number": 4.36, "oxygen_bond_angstrom": 1.789, "share_of_its_oxygens_on_Si": 0.38, "share_of_its_oxygens_on_Hf": 0.54}, "Pm": {"effective_coordination_number": 6.8, "oxygen_bond_angstrom": 2.461, "share_of_its_oxygens_on_Si": 0.56, "share_of_its_oxygens_on_Hf": 0.56}}, "Si_O_Si_bridges": 40, "oxygens_on_one_Si": 16, "O_O_bonds": 0}, "structure_from_the_learned_potentials": {"cell_angstrom": [10.5, 10.5, 29.0], "elements": "O O O Si O Si O Si O O O Si Si O Si O Si O O Si O O O Si Si O O O Si Si O Si O Si O Si O Si O Si O O Si O Si O O O O Si O O O O O O O O O O Si O Si O Si O O O O O Si O Hf Hf O Hf O O O O O O Hf O Hf Hf O Hf O Hf O O O O O Hf Hf Hf O O Hf O Hf O O O O Hf Hf O O O Hf O O O Hf O O Hf O O O Hf O O O O O O Hf O Hf O O O Hf O O Hf O O Hf O O O O Pm Ge Ge O Ge Ge Ge O O O O Pm O O O Ge O O O O", "tags": "11101001101000111110100100000011100101010110010010110101001111001000111022211212212212111122111211121212112121212212112221222121211121221212122111111111111111111111111", "positions_angstrom": [[2.535, 6.221, 10.056], [2.622, 0.642, 11.875], [4.491, 0.206, 9.828], [3.048, 6.274, 8.455], [5.642, 5.672, 9.687], [3.704, 4.766, 5.989], [3.866, 1.414, 7.5], [3.243, 10.127, 10.771], [2.162, 6.674, 12.701], [5.513, 8.206, 5.375], [9.547, 4.326, 14.648], [8.765, 9.824, 6.307], [5.03, 0.634, 8.317], [2.208, 0.648, 5.551], [2.244, 7.356, 11.213], [8.628, 8.572, 11.598], [5.636, 7.157, 9.011], [9.811, 5.348, 17.204], [8.885, 1.832, 9.706], [8.962, 6.721, 6.499], [6.97, 0.045, 16.047], [8.94, 5.704, 7.778], [10.147, 10.12, 5.463], [7.915, 9.257, 16.371], [7.987, 1.631, 8.294], [7.657, 6.452, 5.528], [0.04, 3.918, 8.936], [5.44, 9.821, 7.425], [5.764, 9.775, 5.818], [8.961, 4.293, 8.575], [3.377, 8.564, 11.342], [7.163, 7.776, 11.513], [0.857, 1.494, 8.891], [3.611, 1.467, 5.899], [2.461, 5.691, 5.386], [8.87, 2.98, 14.081], [8.666, 0.412, 7.497], [10.135, 9.076, 11.168], [1.766, 6.825, 7.633], [0.83, 10.4, 8.985], [6.324, 6.992, 7.572], [8.057, 4.48, 9.87], [6.59, 2.77, 12.494], [6.371, 1.542, 8.367], [6.106, 6.777, 5.967], [0.512, 2.432, 11.314], [8.414, 3.063, 7.645], [5.112, 5.533, 5.563], [0.695, 7.882, 11.077], [1.471, 6.856, 6.024], [6.428, 8.119, 10.078], [0.555, 6.45, 15.193], [4.819, 0.511, 5.223], [6.822, 1.196, 12.351], [8.879, 8.308, 6.904], [6.012, 3.691, 11.283], [3.632, 4.993, 7.61], [3.628, 3.132, 5.577], [9.481, 9.414, 16.184], [10.019, 9.802, 9.734], [10.464, 5.016, 15.757], [7.311, 6.174, 11.61], [1.202, 9.896, 5.969], [1.726, 8.403, 5.49], [6.749, 4.981, 10.646], [1.096, 9.805, 7.574], [4.09, 7.516, 8.653], [7.354, 10.024, 5.491], [10.492, 10.18, 12.347], [5.56, 3.008, 13.76], [10.439, 2.466, 9.794], [10.402, 6.494, 5.757], [4.268, 9.384, 23.343], [9.525, 9.379, 23.355], [5.415, 0.631, 23.777], [3.341, 9.392, 19.55], [1.857, 4.035, 20.071], [0.489, 2.379, 21.959], [9.591, 7.446, 19.388], [5.741, 5.883, 21.958], [5.411, 4.134, 23.772], [1.934, 7.718, 20.076], [4.264, 5.88, 23.343], [8.271, 2.379, 21.772], [2.584, 2.462, 15.737], [1.606, 0.631, 22.241], [7.106, 4.038, 20.114], [8.528, 9.258, 19.717], [5.768, 5.942, 13.969], [8.446, 5.885, 19.676], [0.492, 9.381, 21.96], [8.266, 5.883, 21.772], [2.87, 7.828, 17.202], [9.607, 4.246, 19.648], [7.51, 8.196, 15.175], [1.601, 7.63, 22.237], [5.836, 4.151, 18.438], [3.472, 2.312, 19.604], [4.429, 7.597, 19.778], [2.975, 0.636, 23.716], [0.677, 4.022, 18.357], [0.168, 7.625, 23.77], [3.028, 5.934, 19.674], [5.411, 7.631, 23.774], [4.336, 5.642, 17.988], [7.109, 7.704, 20.148], [8.229, 0.631, 23.734], [5.868, 7.648, 18.394], [4.266, 2.38, 23.345], [4.77, 2.492, 17.936], [3.014, 5.877, 21.754], [4.677, 8.851, 14.737], [1.602, 4.129, 22.238], [3.02, 9.392, 21.755], [5.485, 7.092, 16.359], [5.746, 9.384, 21.964], [8.399, 2.425, 19.613], [2.038, 10.084, 17.781], [2.971, 4.132, 23.711], [9.523, 2.377, 23.355], [0.486, 5.878, 21.955], [10.179, 9.952, 18.89], [8.226, 7.632, 23.728], [6.856, 4.132, 22.254], [0.168, 4.128, 23.773], [4.323, 0.567, 19.944], [3.018, 2.379, 21.754], [1.804, 0.719, 20.101], [2.972, 7.633, 23.706], [7.849, 2.197, 15.076], [3.57, 9.615, 16.151], [7.294, 2.556, 17.964], [9.52, 5.877, 23.354], [7.644, 0.59, 20.038], [8.225, 4.13, 23.728], [8.275, 9.389, 21.773], [6.198, 1.901, 16.361], [0.172, 0.628, 23.775], [1.703, 5.742, 18.183], [6.86, 0.632, 22.258], [4.115, 1.067, 15.877], [5.745, 2.381, 21.964], [6.856, 7.632, 22.255], [6.445, 8.353, 12.842], [7.534, 8.827, 17.912], [3.25, 6.256, 14.975], [7.004, 5.901, 18.298], [8.17, 10.443, 13.594], [5.938, 7.654, 14.511], [1.001, 1.257, 12.593], [2.05, 2.247, 17.929], [0.88, 0.748, 18.593], [1.936, 7.236, 14.33], [3.801, 6.52, 16.571], [4.41, 4.14, 19.903], [3.691, 3.935, 15.279], [10.143, 2.043, 18.561], [8.0, 3.526, 12.825], [0.489, 7.919, 17.504], [4.728, 9.346, 17.868], [1.046, 3.855, 16.204], [1.924, 8.849, 14.97], [5.286, 4.445, 14.728], [9.822, 1.748, 13.585], [1.801, 1.74, 14.111], [6.118, 4.04, 16.229], [2.084, 9.814, 9.733]]}, "structure_after_r2SCAN": {"cell_angstrom": [10.5, 10.5, 29.0], "elements": "O O O Si O Si O Si O O O Si Si O Si O Si O O Si O O O Si Si O O O Si Si O Si O Si O Si O Si O Si O O Si O Si O O O O Si O O O O O O O O O O Si O Si O Si O O O O O Si O Hf Hf O Hf O O O O O O Hf O Hf Hf O Hf O Hf O O O O O Hf Hf Hf O O Hf O Hf O O O O Hf Hf O O O Hf O O O Hf O O Hf O O O Hf O O O O O O Hf O Hf O O O Hf O O Hf O O Hf O O O O Pm Ge Ge O Ge Ge Ge O O O O Pm O O O Ge O O O O", "tags": "11101001101000111110100100000011100101010110010010110101001111001000111022211212212212111122111211121212112121212212112221222121211121221212122111111111111111111111111", "positions_angstrom": [[2.563, 6.132, 10.031], [2.77, 0.571, 11.939], [4.516, 0.16, 9.813], [3.048, 6.274, 8.455], [5.642, 5.661, 9.702], [3.704, 4.766, 5.989], [3.866, 1.414, 7.5], [3.276, 10.089, 10.756], [2.005, 6.625, 12.6], [5.513, 8.206, 5.375], [9.726, 4.128, 14.592], [8.765, 9.824, 6.307], [5.03, 0.634, 8.317], [2.208, 0.648, 5.551], [2.213, 7.294, 11.131], [8.703, 8.552, 11.513], [5.636, 7.141, 9.011], [9.939, 4.982, 17.187], [8.892, 1.842, 9.705], [8.962, 6.721, 6.499], [7.312, -0.267, 15.73], [8.94, 5.704, 7.778], [10.147, 10.12, 5.463], [8.234, 8.942, 16.157], [7.987, 1.631, 8.294], [7.657, 6.452, 5.528], [0.04, 3.918, 8.936], [5.44, 9.821, 7.425], [5.764, 9.775, 5.818], [8.961, 4.293, 8.575], [3.344, 8.499, 11.25], [7.255, 7.745, 11.445], [0.798, 1.54, 8.723], [3.611, 1.467, 5.899], [2.461, 5.691, 5.386], [9.036, 2.826, 13.952], [8.666, 0.412, 7.497], [10.201, 9.046, 11.052], [1.766, 6.825, 7.633], [0.81, 10.466, 8.942], [6.324, 6.992, 7.572], [8.056, 4.448, 9.857], [6.742, 2.623, 12.367], [6.371, 1.542, 8.367], [6.106, 6.777, 5.967], [0.653, 2.316, 11.21], [8.414, 3.063, 7.645], [5.112, 5.533, 5.563], [0.7, 7.822, 10.822], [1.471, 6.856, 6.024], [6.455, 8.105, 10.055], [0.694, 6.269, 15.246], [4.819, 0.511, 5.223], [7.03, 1.068, 12.162], [8.879, 8.308, 6.904], [6.085, 3.628, 11.265], [3.632, 4.993, 7.61], [3.628, 3.132, 5.577], [9.805, 9.056, 16.067], [10.001, 9.86, 9.682], [10.632, 4.793, 15.73], [7.394, 6.148, 11.548], [1.202, 9.896, 5.969], [1.726, 8.403, 5.49], [6.763, 4.954, 10.634], [1.096, 9.805, 7.574], [4.09, 7.516, 8.653], [7.354, 10.024, 5.491], [10.625, 10.056, 12.281], [5.719, 2.752, 13.66], [10.46, 2.457, 9.749], [10.402, 6.494, 5.757], [4.658, 9.068, 23.122], [9.915, 9.063, 23.134], [5.804, 0.315, 23.556], [3.679, 9.082, 19.346], [2.233, 3.696, 19.851], [0.878, 2.063, 21.738], [9.887, 7.157, 19.141], [6.13, 5.567, 21.737], [5.801, 3.818, 23.551], [2.277, 7.456, 19.864], [4.654, 5.564, 23.122], [8.66, 2.063, 21.551], [2.871, 2.3, 15.624], [1.996, 0.315, 22.02], [7.446, 3.736, 19.876], [8.826, 8.944, 19.498], [5.987, 5.69, 13.8], [8.783, 5.556, 19.374], [0.881, 9.065, 21.739], [8.656, 5.566, 21.551], [3.144, 7.484, 17.021], [9.935, 3.896, 19.555], [7.776, 7.792, 15.085], [1.99, 7.314, 22.016], [6.124, 3.845, 18.231], [3.802, 2.011, 19.4], [4.761, 7.261, 19.523], [3.364, 0.32, 23.495], [0.957, 3.711, 18.242], [0.558, 7.309, 23.549], [3.327, 5.639, 19.443], [5.8, 7.315, 23.553], [4.466, 5.183, 17.726], [7.442, 7.384, 19.916], [8.619, 0.315, 23.513], [6.175, 7.376, 18.142], [4.655, 2.064, 23.124], [5.019, 2.2, 17.697], [3.403, 5.561, 21.533], [4.884, 8.529, 14.654], [1.992, 3.813, 22.017], [3.409, 9.076, 21.534], [5.692, 6.684, 16.174], [6.136, 9.068, 21.743], [8.69, 2.108, 19.402], [2.324, 9.754, 17.625], [3.361, 3.816, 23.49], [9.912, 2.06, 23.134], [0.876, 5.562, 21.734], [10.508, 9.643, 18.73], [8.615, 7.316, 23.508], [7.246, 3.816, 22.033], [0.557, 3.812, 23.552], [4.657, 0.265, 19.713], [3.408, 2.063, 21.533], [2.14, 0.442, 19.893], [3.361, 7.317, 23.485], [8.047, 1.924, 14.874], [3.771, 9.364, 15.979], [7.536, 2.181, 17.777], [9.91, 5.561, 23.133], [7.954, 0.277, 19.853], [8.614, 3.814, 23.507], [8.664, 9.073, 21.552], [6.439, 1.573, 16.167], [0.562, 0.312, 23.554], [1.834, 5.513, 18.115], [7.25, 0.316, 22.037], [4.341, 0.818, 15.65], [6.135, 2.065, 21.744], [7.245, 7.316, 22.034], [6.61, 8.278, 12.821], [7.78, 8.613, 17.709], [3.37, 6.064, 14.712], [7.239, 5.603, 18.085], [8.348, 10.358, 13.427], [6.179, 7.383, 14.403], [1.13, 1.172, 12.534], [2.322, 1.944, 17.722], [1.181, 0.448, 18.409], [2.007, 7.062, 14.268], [3.989, 6.136, 16.324], [4.767, 3.82, 19.728], [3.999, 3.842, 15.305], [10.426, 1.725, 18.362], [8.127, 3.417, 12.748], [0.842, 7.707, 17.418], [5.003, 9.058, 17.631], [1.3, 3.692, 16.098], [2.078, 8.667, 14.904], [5.59, 4.208, 14.626], [9.984, 1.615, 13.422], [1.93, 1.676, 14.066], [6.481, 3.722, 16.056], [2.035, 9.969, 9.784]]}, "notes_on_the_results": {"known_limit": "Where our DFT code holds a lanthanide's 4f shell in the core, it uses pslibrary's PAW files with an added f projector. That projector was set by agreement with VASP, so a repeat in VASP isn't wholly independent. "}, "run_times": ["melt and quench of 2 cells with the learned potential PET-MAD, 64 runs (167 atoms): 2,065 to 4,726 s each on 4 vCPUs (AMD EPYC, Intel Xeon).", "r²SCAN relaxation in our DFT code, 127 runs (167 atoms): 105 to 1,175 s each on 16 vCPUs (AMD EPYC, Intel Xeon).", "HSE06 single point in our DFT code, 4 runs (167 atoms): 451 to 855 s each on 16 vCPUs (AMD EPYC)."]}